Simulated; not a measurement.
{"series": "Defects on Hf's site in monoclinic HfO2, at a charge of −4, as scatterers of heat", "what_changes": "the guest", "about": "These values are gathered from the members' own records, and the series may have further members that aren't given here. A pair of members is compared in the methods that have both. The methods disagree on it if two put it in opposite orders, each by more than any stated margin, and it's otherwise too close to tell if one is within that margin. Signs are counted likewise. A percentage is null where the mean size is within the margin. Agreement between methods doesn't show that they're right.", "quantities": [{"quantity": "the thermal resistivity that 1e20 defects per cm³ add at 300 K, in m K/kW", "methods_and_checks": ["Each value is from VASP's force constants in that method, our T-matrix for one defect, and phono3py's Boltzmann equation, with our own sum over the three lowest branches. HSE06 and PBEsol take part of their force constants from r²SCAN, so the three aren't independent. Scattering by free carriers is left out, and for dopants that give them the measured added resistivity is typically four times r²SCAN's. For other impurities r²SCAN's is typically off by a factor of 1.6, either way. Both missed our pass mark of 1.5. Defects nearly always lower the conductivity, so the tally of signs says little here."], "members": [{"member": "a vacancy", "r²SCAN": 42.5, "HSE06": 40.5, "PBEsol": 44.8}, {"member": "C", "note": "In r²SCAN the guest has moved 2.3 Å off the site of the Hf that it replaces, so it isn't a plain substitution, and is more like an interstitial beside a vacancy.", "r²SCAN": 39.1, "HSE06": 38.9, "PBEsol": 41.1}], "agreement": {"all methods": {"on_each_member's_sign": {"agree": 2, "disagree": 0}, "on_each_pair's_order": {"agree": 1, "disagree": 0}}, "HSE06 against r²SCAN": {"on_each_member's_sign": {"agree": 2, "disagree": 0}, "on_each_pair's_order": {"agree": 1, "disagree": 0}, "mean_difference": -1.1, "mean_absolute_difference_as_percent_of_the_mean_size": 2.7, "mean_absolute_difference_in_changes_between_members_as_percent_of_their_mean_size": 52.9}, "PBEsol against r²SCAN": {"on_each_member's_sign": {"agree": 2, "disagree": 0}, "on_each_pair's_order": {"agree": 1, "disagree": 0}, "mean_difference": 2.15, "mean_absolute_difference_as_percent_of_the_mean_size": 5.3, "mean_absolute_difference_in_changes_between_members_as_percent_of_their_mean_size": 8.8}}}, {"quantity": "the fall in the conductivity, as a mean over directions, at 300 K with 1e20 defects per cm³, in per cent", "methods_and_checks": ["Each value is from VASP's force constants in that method, our T-matrix for one defect, and phono3py's Boltzmann equation, with our own sum over the three lowest branches. HSE06 and PBEsol take part of their force constants from r²SCAN, so the three aren't independent. Scattering by free carriers is left out, and for dopants that give them the measured added resistivity is typically four times r²SCAN's. For other impurities r²SCAN's is typically off by a factor of 1.6, either way. Both missed our pass mark of 1.5. Defects nearly always lower the conductivity, so the tally of signs says little here."], "members": [{"member": "a vacancy", "r²SCAN": 35.7, "HSE06": 34.6, "PBEsol": 37.2}, {"member": "C", "note": "In r²SCAN the guest has moved 2.3 Å off the site of the Hf that it replaces, so it isn't a plain substitution, and is more like an interstitial beside a vacancy.", "r²SCAN": 33.8, "HSE06": 33.7, "PBEsol": 35.2}], "agreement": {"margin": 1.0, "all methods": {"on_each_member's_sign": {"agree": 2, "disagree": 0}, "on_each_pair's_order": {"agree": 0, "disagree": 0, "too_close_to_tell": 1}}, "HSE06 against r²SCAN": {"on_each_member's_sign": {"agree": 2, "disagree": 0}, "on_each_pair's_order": {"agree": 0, "disagree": 0, "too_close_to_tell": 1}, "mean_difference": -0.6, "mean_absolute_difference_as_percent_of_the_mean_size": 1.7, "mean_absolute_difference_in_changes_between_members_as_percent_of_their_mean_size": 52.6}, "PBEsol against r²SCAN": {"on_each_member's_sign": {"agree": 2, "disagree": 0}, "on_each_pair's_order": {"agree": 1, "disagree": 0}, "mean_difference": 1.45, "mean_absolute_difference_as_percent_of_the_mean_size": 4.2, "mean_absolute_difference_in_changes_between_members_as_percent_of_their_mean_size": 5.3}}}]}